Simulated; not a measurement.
{"formula": "ZnFe2O4", "space_group": "Fd-3m", "property": "a calculation that gave no result", "of": "the optical frequencies, with the atoms that move in each", "method": {"name": "lattice dynamics at Γ, starting from the crystal as relaxed in revTPSS", "program": "VASP 6.6.1", "in_general": "The harmonic frequencies at the zone centre of the primitive cell are calculated in the ground state's own method and magnetic order, for a metal or an insulator. They leave out the longitudinal shift, anharmonicity and the rest of the zone, so they can't show that a crystal is stable. Against 15 or more crystals' measurements, r²SCAN's and HSE06's highest frequency was typically 2 or 3% off, more if soft. Our DFT code gives the force constants, or VASP the forces on displaced atoms, from which our own scripts take them. The scripts impose the crystal's symmetry and the acoustic sum rule, and find the modes."}, "notes": ["Its times may leave out other runs that it had begun."], "structure": {"origin_choice": 2, "cell": {"a": 8.157}, "sites": [["Zn", "8a", 0.125, 0.125, 0.125], ["Fe", "16d", 0.5, 0.5, 0.5], ["O", "32e", 0.2635, 0.2635, 0.2635]], "relaxed_in": "revTPSS", "starting_structure": "a measured one from the Crystallography Open Database"}, "notes_on_the_results": {"notes": ["VASP's electrons settled in a metallic state, which needn't be their lowest."]}, "run_times": {"this_calculation": ["VASP, revTPSS forces in one displaced cell for Γ phonons, 2 runs (14 atoms, 300 k-points, spin-polarised): 14 to 16 min each on 16 vCPUs.", "VASP, revTPSS forces in one displaced cell for Γ phonons, unfinished (14 atoms, 300 k-points, spin-polarised): 20 min on 16 vCPUs (Intel Xeon).", "Together these used 14 vCPU-hours."]}}